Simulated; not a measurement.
{"layers_of": "N", "formula": "N", "series": "Only the coverage changes.", "face": "Rh(100)", "about": "Part of a network of reactions for the thermal atomic layer deposition of Rh on itself. The slab was cut from the crystal at rev-vdW-DF2's lattice (a = 3.811 Å), and is 7.6 Å thick, with its lowest 60% of atoms held. In rev-vdW-DF2 its surface energy is 14% above that of the lowest face that was tried, (111). In rev-vdW-DF2's tests of this slab with Cl, CO and an adatom, a finer k-mesh than the energies' moved an energy of adsorption by up to 0.01 eV (0.6%), a wider cell (where the site was the same) by 0.007 eV (0.4%), and more held layers by 0.02 eV (1.1%), where the percentages are of those energies' mean size.", "method": "Plane-wave PAW DFT in our DFT code. rev-vdW-DF2 made the structures and vibrations, from starts that learned potentials proposed, and r²SCAN+rVV10, optB88-vdW and RPBE are single points on those structures. optB88-vdW is close kin to rev-vdW-DF2, so their agreement shows little. RPBE has no dispersion, so it binds large fragments too weakly, to the slab and to each other. A star marks what is adsorbed. Energies are electronic, with no zero-point energy unless they say so. PET-MAD ran with D3 dispersion. The slab is Rh80, with its lowest 48 atoms held, in a cell of 1.16 nm² by 22.5 Å, with a dipole correction. Its k-mesh is 2×2 shifted for structures and 3×3 for energies, which are extrapolated from a Gaussian smearing of 0.2 eV. Each energy had a search for lower electronic states. rev-vdW-DF2's also tested for a magnet, and the other methods have spin only where it found one. Each layer is the lowest that was found with every copy whole and touching the slab, and with no atom of the slab over about 1.8 Å from its site. It has to repeat with the cell, so an order that doesn't fit is missed. Copies may not come within bonding distance, of about 1.25 single bonds, except by metal, Si or B atoms, or as bare P. Nothing here tests a layer against breaking up, or against a compound of the film.", "known_errors": ["Against 9 binding energies of H, O and small molecules on Ru, Rh and Ir, derived from measurements, the mean absolute error was 0.33 eV (29% of the mean size) in rev-vdW-DF2, 0.49 (43%) in r²SCAN+rVV10, 0.33 (29%) in optB88-vdW and 0.29 (25%) in RPBE. In rev-vdW-DF2, all of them were too strong. RPBE's error is mostly that of NH₃ and two alkanes, which it binds too weakly or not at all. In rev-vdW-DF2, 7 differences between them of over 0.2 eV (0.61 on average) were 25% off, and 100% had the right sign. So rev-vdW-DF2 missed our pass mark (0.2 eV and 25%, with differences under 50% off and 85% right in sign). Trends between faces are barely tested. No measured case had a halogen, a precursor or a large ligand, or was on Mo or a compound.", "Against the 7 densest layers seen in vacuum on Ru and Rh, the mean absolute error was 0.10 of a layer (17% of the mean size) in rev-vdW-DF2, 0.14 (23%) in r²SCAN+rVV10, 0.10 (17%) in optB88-vdW and 0.08 (14%) in RPBE. Ours end where one more molecule binds by under 30 kT, partly at assumed temperatures, and Cl's and Br's were 56% and 31% too dense in rev-vdW-DF2, though slow sticking may limit the measured ones. Against 2 measured falls of binding with coverage on Ru, the mean absolute error was 0.18 eV (41% of the mean size) in rev-vdW-DF2, 0.15 (34%) in r²SCAN+rVV10, 0.18 (40%) in optB88-vdW and 0.07 (16%) in RPBE. So rev-vdW-DF2 met our pass mark (20% in the layers, and 0.2 eV and 50% in the falls). No measured case was of a large ligand, or on Mo or a compound.", "For 42 random fragments and faces, a search twice as long from another seed differed by 0.010 eV a copy on average over 216 counts (4% of their mean change with coverage), and 0.24 at worst, where no atom of the slab had moved by over 0.8 Å. Where one had, it was 0.037 eV a copy on average over 69 counts (11% of their mean change with coverage), and 0.23 at worst.", "In 54 random cases with no spin in the narrower cells, VASP's r²SCAN+rVV10 gave the changes in a copy's mean energy with coverage within 0.011 eV of this program's on average (2.4% of their mean size), and 0.05 eV at worst."], "search": "At each count the learned potential PET-MAD began 64 to 128 relaxations, of ordered and random arrangements and of changes to the lowest. Another learned potential also ranked the lowest, with short anneals. DFT relaxed up to 4 of each count, and a lower one may exist.", "reaction": "½ N2(g) → N*", "how_to_read": "A further copy's energy is the mean for those added since the row before. Structures have z from the clean slab's highest atom. Only the last listed copy vibrates, with everything else still, and it needn't be a typical one.", "clean_face_in_rev-vdW-DF2": {"sides_Å": [[10.78, 0.0], [0.0, 10.78]], "repeats_of_its_smallest_cell": 16, "work_function_eV": 5.37, "highest_atoms_Å": "Rh 1.35 1.35 -1.82; Rh 1.35 4.04 -1.82; Rh 1.35 6.74 -1.82; Rh 1.35 9.43 -1.82; Rh 4.04 1.35 -1.82; Rh 4.04 4.04 -1.82; Rh 4.04 6.74 -1.82; Rh 4.04 9.43 -1.82; Rh 6.74 1.35 -1.82; Rh 6.74 4.04 -1.82; Rh 6.74 6.74 -1.82; Rh 6.74 9.43 -1.82; Rh 9.43 1.35 -1.82; Rh 9.43 4.04 -1.82; Rh 9.43 6.74 -1.82; Rh 9.43 9.43 -1.82; Rh 0.00 0.00 0.00; Rh 0.00 2.70 0.00; Rh 0.00 5.39 0.00; Rh 0.00 8.09 0.00; Rh 2.70 0.00 0.00; Rh 2.70 2.70 0.00; Rh 2.70 5.39 0.00; Rh 2.70 8.09 0.00; Rh 5.39 0.00 0.00; Rh 5.39 2.70 0.00; Rh 5.39 5.39 0.00; Rh 5.39 8.09 0.00; Rh 8.09 0.00 0.00; Rh 8.09 2.69 0.00; Rh 8.08 5.39 0.00; Rh 8.09 8.09 0.00"}, "layers": [{"copies": 1, "per_nm²": 0.9, "each_further_copy_eV": {"rev-vdW-DF2": -0.59, "r²SCAN+rVV10": -0.71, "optB88-vdW": -0.5, "RPBE": -0.13, "range": "0.58 eV, 120% of their mean size (0.21 eV without RPBE)", "signs": "agree"}, "in_rev-vdW-DF2": {"copies_by_their_bonds": {"N to 4 Rh": 1}, "bonds_to_the_slab_Å": {"N–Rh": "2.02"}, "mean_bader_charge_e": -0.78, "work_function_eV": 5.42, "largest_move_of_a_slab_atom_Å": 0.08, "the_last_copy's_wavenumbers_cm-1": "333 334 360", "structure_Å": "N 4.04 9.43 0.78"}}, {"copies": 4, "per_nm²": 3.4, "each_further_copy_eV": {"rev-vdW-DF2": -0.59, "r²SCAN+rVV10": -0.71, "optB88-vdW": -0.5, "RPBE": -0.12, "range": "0.59 eV, 123% of their mean size (0.21 eV without RPBE)", "signs": "agree"}, "mean_of_all_copies_eV": {"rev-vdW-DF2": -0.59, "r²SCAN+rVV10": -0.71, "optB88-vdW": -0.5, "RPBE": -0.12}, "in_rev-vdW-DF2": {"copies_by_their_bonds": {"N to 4 Rh": 4}, "bonds_to_the_slab_Å": {"N–Rh": "2.00 to 2.05"}, "to_the_nearest_other_copy_Å": "3.89 to 6.00", "mean_bader_charge_e": -0.79, "work_function_eV": 5.54, "largest_move_of_a_slab_atom_Å": 0.17, "the_last_copy's_wavenumbers_cm-1": "350 357 365", "structure_Å": "N 4.07 4.01 0.78; N 9.44 12.13 0.76; N 1.29 6.74 0.79; N 4.07 9.46 0.77"}}, {"copies": 6, "per_nm²": 5.2, "each_further_copy_eV": {"rev-vdW-DF2": -0.48, "r²SCAN+rVV10": -0.58, "optB88-vdW": -0.4, "RPBE": -0.01, "range": "0.57 eV, 155% of their mean size (0.18 eV without RPBE)", "signs": "too near zero to tell"}, "mean_of_all_copies_eV": {"rev-vdW-DF2": -0.55, "r²SCAN+rVV10": -0.67, "optB88-vdW": -0.47, "RPBE": -0.08}, "in_rev-vdW-DF2": {"copies_by_their_bonds": {"N to 4 Rh": 6}, "bonds_to_the_slab_Å": {"N–Rh": "2.00 to 2.04"}, "to_the_nearest_other_copy_Å": "3.85", "mean_bader_charge_e": -0.8, "work_function_eV": 5.59, "largest_move_of_a_slab_atom_Å": 0.15, "the_last_copy's_wavenumbers_cm-1": "352 369 371", "structure_Å": "N 4.09 4.04 0.79; N 9.38 9.43 0.79; N 1.35 6.74 0.82; N 1.35 1.35 0.82; N 4.09 9.43 0.79; N 9.38 4.04 0.79"}}, {"copies": 8, "per_nm²": 6.9, "each_further_copy_eV": {"rev-vdW-DF2": -0.55, "r²SCAN+rVV10": -0.66, "optB88-vdW": -0.47, "RPBE": -0.08, "range": "0.58 eV, 132% of their mean size (0.19 eV without RPBE)", "signs": "agree"}, "mean_of_all_copies_eV": {"rev-vdW-DF2": -0.55, "r²SCAN+rVV10": -0.66, "optB88-vdW": -0.47, "RPBE": -0.08}, "in_rev-vdW-DF2": {"copies_by_their_bonds": {"N to 4 Rh": 8}, "bonds_to_the_slab_Å": {"N–Rh": "2.02"}, "to_the_nearest_other_copy_Å": "3.81", "mean_bader_charge_e": -0.81, "work_function_eV": 5.62, "largest_move_of_a_slab_atom_Å": 0.15, "the_last_copy's_wavenumbers_cm-1": "357 393 394", "structure_Å": "N 4.04 4.04 0.82; N 9.43 9.43 0.82; N 1.35 6.74 0.82; N 1.35 1.35 0.82; N 4.04 9.43 0.82; N 9.43 4.04 0.82; N 6.74 6.74 0.82; N 6.74 1.35 0.82"}}, {"copies": 9, "per_nm²": 7.7, "each_further_copy_eV": {"rev-vdW-DF2": 1.0, "r²SCAN+rVV10": 0.81, "optB88-vdW": 0.95, "RPBE": 1.31, "range": "0.50 eV, 49% of their mean size (0.19 eV without RPBE)", "signs": "agree"}, "mean_of_all_copies_eV": {"rev-vdW-DF2": -0.38, "r²SCAN+rVV10": -0.5, "optB88-vdW": -0.31, "RPBE": 0.07}, "in_rev-vdW-DF2": {"copies_by_their_bonds": {"N to 3 Rh": 4, "N to 4 Rh": 4, "N to 5 Rh": 1}, "bonds_to_the_slab_Å": {"N–Rh": "1.90 to 2.11"}, "to_the_nearest_other_copy_Å": "3.25 to 3.54", "mean_bader_charge_e": -0.76, "work_function_eV": 5.59, "largest_move_of_a_slab_atom_Å": 0.46, "the_last_copy_is_bonded": "N to 4 Rh", "the_last_copy's_wavenumbers_cm-1": "301 379 506", "structure_Å": "N 9.59 1.73 1.07; N 9.27 6.35 1.07; N 3.95 1.40 0.86; N 4.14 6.68 0.86; N 6.35 9.59 1.07; N 1.40 4.14 0.86; N 9.43 9.43 0.04; N 1.73 9.27 1.07; N 6.68 3.95 0.86"}}, {"copies": 10, "per_nm²": 8.6, "mean_of_all_copies_eV": {"rev-vdW-DF2": -0.25, "r²SCAN+rVV10": -0.38, "optB88-vdW": -0.2, "RPBE": 0.18}, "in_rev-vdW-DF2": {"copies_by_their_bonds": {"N to 3 Rh": 6, "N to 5 Rh": 3, "N to 4 Rh": 1}, "bonds_to_the_slab_Å": {"N–Rh": "1.86 to 2.10"}, "to_the_nearest_other_copy_Å": "2.93 to 3.56", "mean_bader_charge_e": -0.75, "work_function_eV": 5.64, "largest_move_of_a_slab_atom_Å": 1.09, "the_last_copy_is_bonded": "N to 3 Rh", "the_last_copy's_wavenumbers_cm-1": "410 528 572", "structure_Å": "N 9.24 2.06 1.25; N 9.79 6.36 1.37; N 4.10 1.31 0.88; N 3.41 6.98 1.11; N 6.81 10.33 1.49; N 1.39 3.97 0.24; N 9.23 9.57 0.04; N 1.54 9.79 1.18; N 6.58 7.08 0.09; N 6.42 3.92 1.12"}}, {"copies": 12, "per_nm²": 10.3, "mean_of_all_copies_eV": {"rev-vdW-DF2": -0.01, "r²SCAN+rVV10": -0.13, "optB88-vdW": 0.03, "RPBE": 0.41}, "in_rev-vdW-DF2": {"copies_by_their_bonds": {"N to 3 Rh": 10, "N to 5 Rh": 2}, "bonds_to_the_slab_Å": {"N–Rh": "1.87 to 2.07"}, "to_the_nearest_other_copy_Å": "2.93 to 3.19", "mean_bader_charge_e": -0.71, "work_function_eV": 5.89, "largest_move_of_a_slab_atom_Å": 1.53, "the_last_copy_is_bonded": "N to 3 Rh", "the_last_copy's_wavenumbers_cm-1": "477 500 585", "structure_Å": "N 6.91 0.14 1.34; N 4.02 6.31 1.14; N 1.37 3.96 0.15; N 9.15 2.60 1.38; N 1.37 0.92 1.14; N 9.26 5.53 1.34; N 1.11 7.13 1.08; N 4.28 1.73 1.08; N 7.02 7.99 1.38; N 9.78 9.55 1.25; N 4.02 9.35 0.15; N 6.39 4.16 1.25"}}, {"copies": 14, "per_nm²": 12.0, "mean_of_all_copies_eV": {"rev-vdW-DF2": 0.18, "r²SCAN+rVV10": 0.08, "optB88-vdW": 0.21, "RPBE": 0.62}, "in_rev-vdW-DF2": {"copies_by_their_bonds": {"N to 3 Rh": 9, "N to 5 Rh": 3, "N to 4 Rh": 2}, "bonds_to_the_slab_Å": {"N–Rh": "1.85 to 2.09"}, "to_the_nearest_other_copy_Å": "2.79 to 3.50", "copies_under_a_slab_atom": 3, "mean_bader_charge_e": -0.72, "work_function_eV": 6.04, "largest_move_of_a_slab_atom_Å": 1.57, "the_last_copy_is_bonded": "N to 3 Rh", "the_last_copy's_wavenumbers_cm-1": "454 487 534", "structure_Å": "N 10.79 9.99 -0.57; N 9.64 1.82 1.44; N 5.41 9.69 -0.35; N 9.43 6.97 0.14; N 3.90 1.80 1.47; N 5.36 4.24 -0.45; N 3.96 7.00 1.44; N 2.59 10.05 1.68; N 1.20 7.33 1.66; N 8.20 4.38 1.46; N 1.40 3.94 0.26; N 6.86 7.08 1.31; N 6.74 1.76 1.59; N 8.11 9.89 1.59"}}, {"copies": 16, "per_nm²": 13.8, "mean_of_all_copies_eV": {"rev-vdW-DF2": 0.3, "r²SCAN+rVV10": 0.21, "optB88-vdW": 0.34, "RPBE": 0.76}, "in_rev-vdW-DF2": {"copies_by_their_bonds": {"N to 3 Rh": 11, "N to 5 Rh": 4, "N to 4 Rh": 1}, "bonds_to_the_slab_Å": {"N–Rh": "1.86 to 2.14"}, "to_the_nearest_other_copy_Å": "2.58 to 3.37", "copies_under_a_slab_atom": 3, "mean_bader_charge_e": -0.71, "work_function_eV": 6.15, "largest_move_of_a_slab_atom_Å": 1.66, "the_last_copy_is_bonded": "N to 3 Rh", "the_last_copy's_wavenumbers_cm-1": "479 511 548", "structure_Å": "N 2.52 4.40 1.16; N 2.79 9.77 1.34; N 0.05 4.16 -0.43; N 4.01 1.80 1.52; N 10.77 9.90 -0.54; N 5.38 4.35 -0.48; N 7.97 4.25 1.76; N 7.94 9.73 1.37; N 5.38 9.63 -0.33; N 1.18 7.25 1.54; N 6.59 1.72 1.62; N 4.09 7.09 1.53; N 9.44 6.72 0.11; N 6.89 7.03 1.32; N 1.31 1.71 1.54; N 9.38 1.62 1.59"}}, {"copies": 18, "per_nm²": 15.5, "mean_of_all_copies_eV": {"rev-vdW-DF2": 0.5, "r²SCAN+rVV10": 0.41, "optB88-vdW": 0.53, "RPBE": 0.94}, "in_rev-vdW-DF2": {"copies_by_their_bonds": {"N to 3 Rh": 13, "N to 5 Rh": 3, "N to 4 Rh": 2}, "bonds_to_the_slab_Å": {"N–Rh": "1.86 to 2.35"}, "to_the_nearest_other_copy_Å": "2.26 to 3.15", "copies_under_a_slab_atom": 3, "mean_bader_charge_e": -0.68, "work_function_eV": 6.25, "largest_move_of_a_slab_atom_Å": 1.66, "the_last_copy_is_bonded": "N to 3 Rh", "the_last_copy's_wavenumbers_cm-1": "419 529 612", "structure_Å": "N 4.13 7.22 1.51; N 5.65 4.42 1.91; N 9.52 6.91 0.16; N 8.34 4.33 1.51; N 5.52 9.65 -0.38; N 5.41 2.66 -0.98; N 10.79 9.82 1.43; N 0.21 4.14 1.47; N 5.05 0.92 1.95; N 2.78 4.45 2.13; N 1.25 7.08 1.24; N 7.09 1.88 1.79; N 2.61 9.65 -0.38; N 9.64 1.68 1.29; N 2.49 1.12 1.71; N 2.57 3.95 -0.54; N 7.92 9.76 1.34; N 6.93 7.07 1.23"}}], "denser_layers": "With 19 copies PET-MAD's relaxations left no such layer: two copies came within bonding distance (22 starts); one of the slab's atoms left its site (10 starts). DFT didn't try that count. So the last row is where the search ended, and a real layer may saturate before or after it.", "lower_structures": ["In rev-vdW-DF2, with 18 in the cell, a start in which one of the slab's atoms left its site ended 0.46 eV a cell lower, so that layer is at best metastable."], "whether_the_methods_agree_on_further_copies": {"margin_eV": 0.05, "on_each_member's_sign": {"agree": 4, "disagree": 0, "too_close_to_tell": 1}, "on_each_pair's_order": {"agree": 7, "disagree": 0, "too_close_to_tell": 3}}, "doubts": ["Some of these results are doubtful; see the notes after them."], "notes_on_the_results": {"doubts": ["With 10, 12, 14, 16, 18 in the cell, atoms of the slab move by up to 1.7 Å, which the listed structures don't show. So those energies include a lifting of atoms or a rebuilding of the face, which wasn't searched for itself. They can lie several eV a cell above the lowest, so no further copy's energy is listed between such a row and the next."]}, "run_times": ["a search for a fragment's layers with the learned potential PET-MAD (102 atoms): 4,825 s on 16 vCPUs (AMD EPYC).", "anneals by molecular dynamics, and relaxations with a learned potential, and not DFT, 10 runs (81 to 98 atoms): 95 to 140 s each on one shared H100.", "relaxations with a learned potential, and not DFT, 10 runs (81 to 98 atoms): 1 to 4 s each on one shared H100.", "rev-vdW-DF2 relaxation of a slab in our DFT code, 40 runs (80 to 98 atoms): 62 to 616 s each on 16 vCPUs (AMD EPYC, Intel Xeon).", "rev-vdW-DF2 single point on a slab in our DFT code, with a search for lower electronic states, 12 runs (80 to 98 atoms): 26 to 2,429 s each on 16 vCPUs (AMD EPYC, Intel Xeon).", "r²SCAN+rVV10 single point on a slab in our DFT code, with a search for lower electronic states, 11 runs (80 to 98 atoms): 181 to 790 s each on 16 vCPUs (AMD EPYC, Intel Xeon).", "optB88-vdW single point on a slab in our DFT code, with a search for lower electronic states, 11 runs (80 to 98 atoms): 56 to 163 s each on 16 vCPUs (AMD EPYC, Intel Xeon).", "RPBE single point on a slab in our DFT code, with a search for lower electronic states, 11 runs (80 to 98 atoms): 34 to 127 s each on 16 vCPUs (AMD EPYC, Intel Xeon).", "rev-vdW-DF2 force constants of an adsorbate by finite differences in our DFT code, 10 runs (81 to 98 atoms): 97 to 238 s each on 16 vCPUs (AMD EPYC, Intel Xeon)."]}